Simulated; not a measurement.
{"formula": "Ti2IrGa", "space_group": "F-43m", "property": "relaxed structure and formation energy", "method": {"name": "r²SCAN", "program": "dft", "known_error": "On alloys and other crystals with few anions or none in our tests, it missed measured formation enthalpies by 0.05 eV per atom and volumes by 1.5% on average. Its competing phases and elements may have used any of our builds. Put on one zero, their energies agreed within 0.13 meV per atom in nine of ten, but about one magnetic run in fifty ended in another state."}, "notes": ["A learned potential took the relaxation's first steps, and DFT finished it. No distortion of lower symmetry was looked for, except any that an order of spins or orbitals brings, so the crystal may be unstable against one.", "The values with spin–orbit coupling rest on a further run, with no atom moved and the spins started along c. All the others leave it out.", "The hull is built from a list of measured and predicted phases of these elements, in the same method. Most of those were relaxed by a learned potential and then loosely by DFT, which in a few left the potential's cell as it was.", "In our tests the cohesive energies of 22 transition metals missed by 0.4 eV per atom on average, and a compound carries its elements' errors in proportion.", "The states at the Fermi level are averaged over about 0.1 eV.", "A label such as Ti1 counts that element's sites, in the structure's order.", "The formation energy is relative to ω-Ti (lower in r²SCAN than its usual form), fcc Ir and α-Ga.", "Our list of phases has no other structure of this formula, so none was compared.", "r²SCAN can give a metal moments that are too large, or that the real one lacks, and can choose the wrong order."], "structure": {"cell": {"a": 6.209}, "sites": [["Ti", "4a", 0, 0, 0], ["Ti", "4c", 0.25, 0.25, 0.25], ["Ir", "4b", 0.5, 0.5, 0.5], ["Ga", "4d", 0.75, 0.75, 0.75]], "relaxed_in": "r²SCAN", "before_relaxation": {"source": "a calculated one from the Open Quantum Materials Database", "space_group": "F-43m", "cell": {"a": 6.232}, "sites": [["Ti", "4a", 0, 0, 0], ["Ti", "4c", 0.25, 0.25, 0.25], ["Ir", "4b", 0.5, 0.5, 0.5], ["Ga", "4d", 0.75, 0.75, 0.75]]}}, "values": {"formation_energy_eV_per_atom": -0.714, "energy_above_hull_meV_per_atom": 38, "cohesive_energy_eV_per_atom": 5.55, "band_gap_eV": 0.0, "states_at_fermi_level_per_eV_per_atom": 0.47, "unenhanced_sommerfeld_coefficient_mJ_per_K2_per_mol_of_atoms": 1.11, "density_g_per_cm3": 9.93, "volume_Å3_per_atom": 14.96, "magnetic_order": "ferromagnetic", "kind_of_order_is_decided_in_this_method": true, "net_moment_μB_per_formula_unit": 2.0, "formation_energy_with_spin_orbit_eV_per_atom": -0.712, "band_gap_with_spin_orbit_eV": 0.0, "states_at_fermi_level_with_spin_orbit_per_eV_per_atom": 0.47, "dimensions_of_bonding": 3, "is_polar": false, "nearest_neighbours_Å": {"Ti–Ga": 2.69, "Ti–Ir": 2.69, "Ti–Ti": 2.69}, "neighbours": {"Ti1": "4 Ti at 2.69 Å, 4 Ga at 2.69 Å and 6 Ir at 3.10 Å", "Ti2": "4 Ti at 2.69 Å, 4 Ir at 2.69 Å and 6 Ga at 3.10 Å", "Ir": "10 Ti (4 at 2.69 and 6 at 3.10 Å) and 4 Ga at 2.69 Å", "Ga": "10 Ti (4 at 2.69 and 6 at 3.10 Å) and 4 Ir at 2.69 Å"}, "lowest_mixture_of_other_formulas": [{"formula": "TiIrGa", "space_group": "P-62m", "share_of_atoms": 0.469, "formation_energy_eV_per_atom": -0.865, "structure_is_from": "Alexandria"}, {"formula": "Ti2Ir", "space_group": "I4/mmm", "share_of_atoms": 0.281, "formation_energy_eV_per_atom": -0.781, "structure_is_by_analogy": true}, {"formula": "Ti5Ga3", "space_group": "I4/mcm", "share_of_atoms": 0.25, "formation_energy_eV_per_atom": -0.507, "structure_is_from": "the Materials Project"}], "energy_above_that_mixture_meV_per_atom": 38}, "run_times": {"relaxation_and_ground_state": ["The learned potential PET-MAD, first guess at the structure, which DFT may not use (4 atoms): 14 s on 4 vCPUs (AMD EPYC).", "r²SCAN single point, 9 runs: from 6 s (4 atoms, 8×8×8 k-mesh, light settings) to 37 s (8 atoms, 256 k-points, spin-polarised, light settings) on 4 vCPUs (Intel Xeon), summing to 3.2 min.", "r²SCAN single point, 3 runs (spin-polarised): from 7 s (8 atoms, 864 k-points) to 13 s (16 atoms, 128 k-points, light settings) on 16 vCPUs (AMD EPYC), summing to 28 s.", "r²SCAN relaxation (4 atoms, 9×9×9 k-mesh, spin-polarised, 4 steps): 18 s on 4 vCPUs (Intel Xeon).", "r²SCAN relaxation, 3 runs (spin-polarised): from 8 s (4 atoms, 15×15×15 k-mesh, 4 steps) to 11 s (8 atoms, 392 k-points, 6 steps) on 16 vCPUs (AMD EPYC), summing to 30 s.", "r²SCAN single point (4 atoms, 8×8×8 k-mesh, spin-polarised, light settings): 15 s on 4 vCPUs (Intel Xeon).", "r²SCAN single point with band energies, 3 runs (4 atoms, 15×15×15 k-mesh, spin-polarised): from 22 s (bands at 15 k-points) to 39 s (bands at 132 k-points) on 4 vCPUs (Intel Xeon), summing to 84 s.", "r²SCAN single point with density of states (4 atoms, 13×13×13 k-mesh, spin-polarised): 33 s on 4 vCPUs (Intel Xeon).", "r²SCAN+SOC single point with density of states (4 atoms, 13×13×13 k-mesh): 18 s on 16 vCPUs (AMD EPYC).", "Together these used 44 vCPU-minutes."]}}